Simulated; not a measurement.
{"material": "amorphous Ta₉₄Hf₆ oxide", "nominal_atomic_percent": {"Hf": 1.73, "O": 71.18, "Ta": 27.09}, "how_its_cells_were_made": "The learned potential PET-MAD-S 1.6 cooled 6 melts of about 98 atoms (starting temperature 4200 to 4500 K) at 92 to 99 K/ps, with its pressure corrected to DFT's, to 45% of their starting temperature, and then to 300 K in a few ps. VASP, in r²SCAN+rVV10 without spin, then relaxed each glass's atoms and volume at 0 K. Springs kept the hot anions from pairing. So fast a quench leaves more disorder than a real glass has, and the composition may really crystallise or unmix.", "cell": "Number 2 of 6. One cell's values scatter about the glass's.", "atoms_in_the_cell": {"Hf": 1, "O": 72, "Ta": 28}, "structure": {"method": "A learned potential's quench, last relaxed in r²SCAN+rVV10 by our DFT code.", "cubic_cell_side_angstrom": 11.153, "positions_angstrom": {"Hf": [[10.18, 10.6, 7.87]], "O": [[4.16, 5.96, 0.44], [9.28, 2.5, 10.03], [10.4, 3.47, 0.73], [3.16, 2.1, 2.71], [6.13, 2.39, 4.53], [1.0, 5.68, 8.28], [9.64, 1.33, 2.79], [5.99, 7.75, 5.75], [0.3, 2.73, 8.59], [10.58, 0.33, 9.86], [10.39, 9.12, 9.13], [4.72, 10.54, 3.19], [0.76, 1.51, 0.98], [6.46, 2.94, 7.55], [0.13, 7.76, 4.45], [9.03, 11.06, 0.74], [5.94, 10.93, 0.79], [7.27, 5.75, 11.02], [9.91, 8.51, 1.38], [1.81, 3.06, 10.39], [9.53, 6.06, 0.57], [4.24, 1.86, 8.38], [3.96, 6.88, 9.1], [5.23, 4.16, 2.45], [0.8, 8.06, 7.08], [9.9, 6.12, 6.94], [7.16, 3.1, 10.49], [6.07, 7.89, 0.38], [1.27, 1.09, 4.21], [6.75, 2.05, 1.92], [9.9, 9.85, 3.56], [5.55, 7.97, 3.14], [6.53, 0.84, 9.44], [5.96, 0.26, 6.52], [2.07, 9.12, 9.14], [2.92, 0.13, 1.27], [1.03, 7.17, 1.96], [0.2, 3.79, 6.13], [3.2, 6.14, 2.84], [7.29, 11.15, 3.87], [5.57, 9.25, 8.01], [0.38, 3.53, 3.52], [6.58, 5.18, 4.37], [8.99, 3.47, 7.55], [7.81, 6.77, 2.54], [1.98, 1.95, 6.71], [4.27, 10.48, 9.98], [0.79, 9.66, 0.28], [2.05, 0.73, 9.9], [4.42, 2.16, 0.08], [3.82, 0.96, 4.88], [0.72, 10.82, 6.94], [2.61, 9.87, 4.95], [9.77, 4.92, 9.49], [3.56, 8.72, 0.95], [3.43, 10.75, 7.46], [8.28, 4.04, 1.82], [3.26, 7.9, 7.05], [5.02, 5.47, 6.93], [2.97, 4.01, 8.14], [2.91, 3.9, 4.75], [1.47, 9.9, 2.82], [8.7, 3.44, 4.11], [5.32, 4.56, 9.6], [6.44, 6.95, 8.73], [8.59, 7.37, 4.97], [2.42, 4.01, 1.41], [7.47, 9.27, 2.02], [9.42, 9.3, 6.57], [1.83, 6.92, 10.57], [8.67, 0.76, 7.78], [8.43, 8.71, 10.6]], "Ta": [[5.13, 11.03, 8.33], [8.8, 4.38, 11.0], [10.59, 4.55, 7.75], [10.07, 9.74, 10.88], [5.55, 6.38, 10.33], [2.72, 7.0, 1.09], [5.55, 9.29, 1.77], [2.53, 10.22, 10.72], [5.17, 7.44, 7.39], [1.41, 2.8, 5.08], [0.17, 8.62, 2.77], [6.94, 3.57, 3.27], [2.35, 2.29, 8.51], [3.46, 4.3, 2.94], [2.59, 2.12, 0.83], [7.94, 2.26, 8.54], [8.2, 7.39, 0.79], [4.9, 3.93, 7.96], [9.92, 3.12, 2.69], [5.65, 0.59, 4.74], [6.9, 6.99, 4.19], [6.16, 1.58, 0.19], [2.04, 7.2, 8.66], [2.75, 0.12, 3.43], [10.18, 7.72, 6.01], [8.64, 10.77, 2.62], [11.11, 2.1, 10.47], [2.16, 9.62, 6.69]]}}, "density": {"method": "The volume that VASP's r²SCAN+rVV10 gave after the learned potential's quench.", "known_error": "It was 4% from the measured density (root mean square) in 45 oxide glasses and dense films.", "g_per_cm3": 7.66}, "thermal_conductivity": {"method": "Calculated by the harmonic theory of Allen and Feldman, in r²SCAN+rVV10 without spin, by our plane-wave PAW DFT code. That relaxed the cell's atoms again at its volume, to 0.003 eV/Å, and found its force constants by perturbation theory, at 500 eV and Γ. They were interpolated to 4×4×4 wavevectors, with the long-ranged forces of the Born charges. A mode's diffusivity sums its couplings to the others by the heat flux, and we gave that sum's delta function a Gaussian's standard deviation of 1.1 meV, which is four spacings of the lower half of the modes. The modes have Bose–Einstein statistics, and the structure is frozen at every temperature. Anharmonicity, the long free paths of sound waves, any electrons' heat and a film's interfaces are left out.", "known_error": "It usually reads low, and it failed its check on films. For about 55 bulk oxide glasses at room temperature, it gave a median 0.8 of the measured value, and 0.65 to 1.1 for eight in ten. About a quarter of those were measured as diffusivities, which we multiplied by our own heat capacities. For 19 oxide and nitride films the median was 0.8 too, but that range was 0.5 to 1.6, and it predicted the changes between one laboratory's films no better than assuming none. In–Zn and In–Ga–Zn oxides read 0.45 to 0.75, and no oxide of Hf or Zr could be checked. Other temperatures are nearly unchecked, and the cold values can be much lower still, as Si₃N₄'s was at 100 K.", "at_300_k_w_per_m_k": 0.702, "along_x_y_and_z_at_300_k_w_per_m_k": [0.725, 0.701, 0.679], "by_temperature_w_per_m_k": {"100 K": 0.375, "150 K": 0.5, "200 K": 0.589, "250 K": 0.654, "300 K": 0.702, "400 K": 0.765, "500 K": 0.801, "600 K": 0.824}}, "dielectric_response": {"method": "Perturbation theory in r²SCAN+rVV10 by our DFT code, on a shifted 2×2×2 mesh, with the ions' part from the harmonic modes at Γ. One soft mode can dominate that part in a cell.", "known_error": "These weren't themselves checked against measurements. In 356 oxide cells both constants were a median 2% above those of a method in VASP, whose static constant erred by about 25% against measured oxides. That one was 1.6 to 1.8 times too high for five of nine films with much La or Zr, and only 0.4 to 0.6 of the four highest measured constants, those of Nb₂O₅, SrTa₂O₆, LaLuO₃ and a bismuth borate.", "electronic_dielectric_constant": 4.41, "static_dielectric_constant": 24.2, "mean_born_charges_e": {"Hf": 5.03, "O": -2.54, "Ta": 6.35}}, "run_times": ["r²SCAN+rVV10 relaxation, perturbation theory with a field and Allen–Feldman sums in our DFT code (101 atoms): 608 s on 16 vCPUs (AMD EPYC)."]}